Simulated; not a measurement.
{"formula": "Ba2LuO4", "space_group": "I4/mmm", "property": "band gap", "method": {"name": "HSE06, without phonons or spin–orbit coupling", "program": "dft", "known_error": "We have no test on such magnets, and in our tests on 44 magnetic insulators of 3d metals HSE06 missed the measured gap by 0.7 eV on average."}, "notes": ["The least direct gap is taken within one spin.", "Coordinates of k are in the reciprocal axes of the conventional cell.", "The remaining notes are on the crystal's structure and ground state.", "Without a U, r²SCAN can turn an insulating oxide or halide with moments into a metal.", "r²SCAN can give a metal moments that are too large, or that the real one lacks, and can choose the wrong order."], "structure": {"cell": {"a": 4.283, "c": 13.367}, "sites": [["Ba", "4e", 0, 0, 0.356], ["Lu", "2a", 0, 0, 0], ["O", "4c", 0, 0.5, 0], ["O", "4e", 0, 0, 0.1633]], "relaxed_in": "r²SCAN", "starting_structure": "a calculated one from the Alexandria database"}, "values": {"band_gap_eV": 0.22, "gap_type": "indirect", "valence_top_at": "zone-boundary point k = (0, 0, 1)", "conduction_bottom_at": "zone-boundary point k = (0.5, 0.5, 0)", "least_direct_gap_eV": 0.34, "least_direct_gap_at": "zone-boundary point k = (0, 0, 1)", "sizes_of_the_largest_moments_within_atomic_spheres_μB": {"O": 0.39}}, "ground_state": {"method": "r²SCAN", "program": "dft", "energy_above_hull_meV_per_atom": 48, "band_gap_eV": 0.0, "magnetic_order": "ferromagnetic"}, "notes_on_the_results": {"notes": ["Both edges belong to the minority spin."]}, "run_times": {"this_property": ["HSE06 single point with band energies, 3 runs (7 atoms, 147 k-points, spin-polarised): from 42 s (bands at 3 k-points) to 71 s (bands at 8 k-points) on 16 vCPUs, summing to 2.6 min."]}}